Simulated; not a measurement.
{"formula": "Tl3Er2TmS6", "space_group": "C2/m", "property": "electric field gradients and quadrupole couplings", "method": {"name": "r²SCAN+rVV10", "program": "our DFT code", "known_error": "In our tests on 74 crystals, 83 quadrupole couplings of various elements lay typically 10% from the measured ones, and within 25% four times in five, though small ones can be far off."}, "notes": ["The gradients are for atoms at rest. Vzz is the tensor's principal value of largest size. A coupling is the size of eQVzz/h, for the isotope's tabulated quadrupole moment Q (Stone, IAEA, INDC(NDS)-0833, 2021). A site's number counts its element's sites in the structure's order.", "Spin–orbit coupling is left out, which can move the gradients at and beside Tl. In our tests it moved some heavy elements' by next to nothing, and Bi's in Bi₂Se₃ by over half.", "We haven't compared a gradient at Tl1 and Tl2 with measurement, so the known error doesn't cover it.", "Any hyperfine field from the 4f moments of Er and Tm is left out.", "The remaining notes are on the crystal's structure and ground state.", "Er and Tm are calculated as trivalent, with their 4f electrons held in the core, so those moments and levels are left out. Their PAW files are pslibrary's, regenerated with an added f projector that was set by agreement with VASP.", "Tm's empty 4f level may really lie below the conduction band, and narrow the gap.", "The gap in r²SCAN+rVV10 is typically 20 to 30% too narrow, by our tests.", "With spin–orbit coupling a gap in r²SCAN+rVV10 is usually too narrow, so it needn't be nearer the real one than the gap without.", "The ground state's values with spin–orbit coupling are our DFT code's without it, plus the changes that VASP finds in r²SCAN, since our DFT code can't add it with our PAW files that hold 4f electrons in the core."], "caution": "The crystal's structure or ground state is in some doubt; see the notes after the results.", "values": {"sites": {"Tl1": {"Vzz_1e21_V_per_m2": -8.14, "asymmetry": 0.04}, "Tl2": {"Vzz_1e21_V_per_m2": -8.13, "asymmetry": 0.01}, "Er": {"Vzz_1e21_V_per_m2": null}, "Tm": {"Vzz_1e21_V_per_m2": null}, "S1": {"Vzz_1e21_V_per_m2": 1.16, "asymmetry": 0.03, "Vzz_axis": "at 57° to its shortest bond (to Tm)", "isotope": "33S", "quadrupole_coupling_size_MHz": 1.95, "highest_NQR_line_MHz": 0.977}, "S2": {"Vzz_1e21_V_per_m2": 1.14, "asymmetry": 0.03, "Vzz_axis": "at 56° to its shortest bond (to Tm)", "isotope": "33S", "quadrupole_coupling_size_MHz": 1.92, "highest_NQR_line_MHz": 0.96}}}, "structure": {"cell": {"a": 6.821, "b": 11.816, "c": 7.803, "beta": 106.95}, "sites": [["Tl", "2a", 0, 0, 0], ["Tl", "4g", 0, 0.3331, 0], ["Er", "4h", 0, 0.1667, 0.5], ["Tm", "2d", 0, 0.5, 0.5], ["S", "4i", 0.2339, 0, 0.6978], ["S", "8j", 0.2319, 0.334, 0.6975]], "relaxed_in": "r²SCAN+rVV10", "starting_structure": "a calculated one from the Alexandria database"}, "ground_state": {"method": "r²SCAN+rVV10", "program": "our DFT code", "energy_above_hull_meV_per_atom": 0, "magnetic_order_without_4f_moments": "none"}, "notes_on_the_results": {"notes": ["In 10²¹ V/m², Vzz comes out as +3.34 (asymmetry 0.03) at Er and +3.13 (asymmetry 0.03) at Tm. That isn't given as a value, since the 4f electrons are frozen as a round shell, which leaves out their own gradient.", "By Löwdin's projections, S1's p orbital along the axis of Vzz holds 1.56 electrons, and the two across it 1.60 each on average; S2's p orbital along the axis of Vzz holds 1.56 electrons, and the two across it 1.60 each on average. These counts move charge from anions to cations, so they compare only between sites with like neighbours, and to about 0.03 electron. In our tests an imbalance of under 0.2 electron followed the gradient poorly.", "The remaining notes are on the crystal's structure and ground state.", "The ground state's band edges weren't searched for again with spin–orbit coupling, so its gap with that may be too wide."]}, "run_times": {"this_property": ["Our DFT code, r²SCAN+rVV10 single point with electric field gradients (12 atoms, 160 k-points): 29 s on 16 vCPUs (Intel Xeon).", "Our DFT code, r²SCAN+rVV10 single point (12 atoms, 160 k-points): 30 s on 16 vCPUs (Intel Xeon).", "Together these used 16 vCPU-minutes."]}}